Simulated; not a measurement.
{"formula": "BaScO2F", "space_group": "P4/mmm", "property": "relaxed structure and formation energy", "method": {"name": "r²SCAN", "program": "dft", "known_error": "On oxides and halides in our tests, it missed measured formation enthalpies by 0.07 eV per atom and volumes by 1% on average. Its competing phases and elements may have used any of our builds. Put on one zero, their energies agreed within 0.13 meV per atom in nine of ten, but about one magnetic run in fifty ended in another state."}, "notes": ["A learned potential took the relaxation's first steps, and DFT finished it. No distortion of lower symmetry was looked for, except any that an order of spins or orbitals brings, so the crystal may be unstable against one.", "The hull is built from a list of measured and predicted phases of these elements, in the same method. Most of those were relaxed by a learned potential and then loosely by DFT, which in a few left the potential's cell as it was.", "In our tests the cohesive energies of 22 transition metals missed by 0.4 eV per atom on average, and a compound carries its elements' errors in proportion.", "The formation energy is relative to bcc Ba, hcp Sc (ferromagnetic in r²SCAN, unlike the real metal; the moments lower that metal by about 40 meV per Sc atom), O₂ molecules and F₂ molecules.", "Our list of phases has no other structure of this formula, so none was compared.", "The relaxed crystal is itself among the listed phases, one from the Materials Project.", "The gap in r²SCAN is typically 20 to 30% too narrow, by our tests."], "structure": {"cell": {"a": 4.164, "c": 4.161}, "sites": [["Ba", "1a", 0, 0, 0], ["Sc", "1d", 0.5, 0.5, 0.5], ["O", "2e", 0, 0.5, 0.5], ["F", "1c", 0.5, 0.5, 0]], "relaxed_in": "r²SCAN", "before_relaxation": {"source": "a calculated one from the Alexandria database", "space_group": "P4/mmm", "cell": {"a": 4.205, "c": 4.213}, "sites": [["Ba", "1a", 0, 0, 0], ["Sc", "1d", 0.5, 0.5, 0.5], ["O", "2e", 0, 0.5, 0.5], ["F", "1c", 0.5, 0.5, 0]]}}, "values": {"formation_energy_eV_per_atom": -3.712, "energy_above_hull_meV_per_atom": 75, "cohesive_energy_eV_per_atom": 6.24, "band_gap_eV": 3.62, "gap_is_direct": false, "least_direct_gap_eV": 3.99, "density_g_per_cm3": 5.37, "volume_Å3_per_atom": 14.43, "magnetic_order": "none", "dimensions_of_bonding": 3, "is_polar": false, "nearest_neighbours_Å": {"Sc–F": 2.08, "Sc–O": 2.08, "Ba–O": 2.94}, "neighbours": {"Ba": "8 O at 2.94 Å and 4 F at 2.94 Å [BaO₈F₄ cuboctahedron]", "Sc": "2 F at 2.08 Å and 4 O at 2.08 Å [ScF₂O₄ octahedron]", "O": "2 Sc at 2.08 Å (180° apart) and 4 Ba at 2.94 Å", "F": "2 Sc at 2.08 Å (180° apart) and 4 Ba at 2.94 Å"}, "shortest_distances_of_other_pairs_Å": {"Ba–Sc": 3.61}, "lowest_mixture_of_other_formulas": [{"formula": "Ba3Sc2O5F2", "space_group": "I4/mmm", "share_of_atoms": 0.6, "formation_energy_eV_per_atom": -3.659, "structure_is_from": "Alexandria"}, {"formula": "Sc2O3", "space_group": "Ia-3", "share_of_atoms": 0.25, "formation_energy_eV_per_atom": -3.857, "structure_is_from": "the Materials Project"}, {"formula": "BaF2", "space_group": "Fm-3m", "share_of_atoms": 0.15, "formation_energy_eV_per_atom": -4.183, "structure_is_from": "the Materials Project"}], "energy_above_that_mixture_meV_per_atom": 75}, "notes_on_the_results": {"notes": ["Through its 8 O and 4 F, Ba shares faces with 6 Ba and 8 Sc, and corners with 12 Ba. Through its 4 O and 2 F, Sc shares faces with 8 Ba, and corners with 6 Sc (Sc–F/O–Sc 180°).", "No moments survive from a start with parallel spins.", "The band gap is indirect, from A to Γ. The least direct gap lies at Γ."]}, "run_times": {"relaxation_and_ground_state": ["The learned potential PET-MAD, first guess at the structure, which DFT may not use (5 atoms): 10 s on 4 vCPUs (Intel Xeon).", "r²SCAN single point, 2 runs (5 atoms): 7 s (128 k-points, spin-polarised) and 7 s (500 k-points) on 4 vCPUs (AMD EPYC).", "r²SCAN relaxation (5 atoms, 128 k-points, 4 steps): 7 s on 4 vCPUs (AMD EPYC).", "r²SCAN single point with band energies, 2 runs (5 atoms, 128 k-points): 5 s (bands at 6 k-points) and 9 s (bands at 99 k-points) on 4 vCPUs (AMD EPYC).", "Together these used 3.0 vCPU-minutes."]}}